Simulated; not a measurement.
{"formula": "Ti6Mn5Co", "space_group": "Immm", "property": "relaxed structure and formation energy", "method": {"name": "r²SCAN", "program": "dft", "known_error": "On magnetic metals in our tests, it missed measured formation enthalpies by 0.08 eV per atom and volumes by 2% on average. Its competing phases and elements may have used any of our builds. Put on one zero, their energies agreed within 0.13 meV per atom in nine of ten, but about one magnetic run in fifty ended in another state."}, "notes": ["A learned potential took the relaxation's first steps, and DFT finished it. No distortion of lower symmetry was looked for, except any that an order of spins or orbitals brings, so the crystal may be unstable against one.", "The hull is built from a list of measured and predicted phases of these elements, in the same method. Most of those were relaxed by a learned potential and then loosely by DFT, which in a few left the potential's cell as it was.", "In our tests the cohesive energies of 22 transition metals missed by 0.4 eV per atom on average, and a compound carries its elements' errors in proportion.", "The states at the Fermi level are averaged over about 0.1 eV.", "A label such as Ti1 counts that element's sites, in the structure's order.", "The formation energy is relative to ω-Ti (lower in r²SCAN than its usual form), antiferromagnetic δ-Mn (lower in r²SCAN than its usual form) and ferromagnetic fcc Co (lower in r²SCAN than its usual form).", "Our list of phases has no other structure of this formula, so none was compared.", "r²SCAN puts the magnetic metals Cr, Fe and Co too low in energy beside many of their compounds, so one that has been made can seem unstable, most of all where that element is among its competing phases. In our tests, the formation energies of CoSb, Co₂P, Zr₂Co, HfCo₂, FeGe, FeSi and Cr₃Si lay about 0.1 to 0.2 eV per atom above measured ones, but those of Pt's alloys with Cr or Fe (CrPt₃, FePt, FePt₃ and Fe₃Pt) lay about as far below.", "r²SCAN can give a metal moments that are too large, or that the real one lacks, and can choose the wrong order."], "values": {"formation_energy_eV_per_atom": -0.167, "energy_above_hull_meV_per_atom": 13, "cohesive_energy_eV_per_atom": 4.25, "band_gap_eV": 0.0, "states_at_fermi_level_per_eV_per_atom": 0.69, "unenhanced_sommerfeld_coefficient_mJ_per_K2_per_mol_of_atoms": 1.63, "density_g_per_cm3": 6.38, "volume_Å3_per_atom": 13.47, "magnetic_order": "ferrimagnetic", "kind_of_order_is_decided_in_this_method": true, "net_moment_μB_per_formula_unit": 3.79, "dimensions_of_bonding": 3, "is_polar": false, "nearest_neighbours_Å": {"Ti–Mn": 2.57, "Ti–Co": 2.59}, "neighbours": {"Ti1": "6 Mn (2 at 2.57, 2 at 2.59 and 2 at 2.62 Å), 2 Co at 2.59 Å and 6 Ti (1 at 2.96, 4 at 3.00 and 1 at 3.07 Å)", "Ti2": "7 Mn (1 at 2.57, 2 at 2.59 and 4 at 2.61 Å), 1 Co at 2.59 Å and 6 Ti at 2.97 to 3.05 Å", "Mn1": "8 Ti (4 at 2.61 and 4 at 2.62 Å), 4 Mn at 2.96 Å and 2 Co at 3.02 Å", "Mn2": "8 Ti (2 at 2.57 and 6 at 2.61 Å) and 6 Mn (2 at 2.96, 2 at 3.00 and 2 at 3.02 Å)", "Mn3": "8 Ti (2 at 2.57 and 6 at 2.59 Å), 4 Mn (2 at 3.00 and 2 at 3.02 Å) and 2 Co at 3.00 Å", "Co": "8 Ti at 2.59 Å and 6 Mn (4 at 3.00 and 2 at 3.02 Å)"}, "lowest_mixture_of_other_formulas": [{"formula": "TiMn", "space_group": "Pm-3m", "share_of_atoms": 0.667, "formation_energy_eV_per_atom": -0.124, "structure_is_by_analogy": true}, {"formula": "Ti2MnCo", "space_group": "P4/mmm", "share_of_atoms": 0.333, "formation_energy_eV_per_atom": -0.291, "structure_is_from": "OQMD"}], "energy_above_that_mixture_meV_per_atom": 13}, "structure": {"cell": {"a": 4.238, "b": 6.037, "c": 12.64}, "sites": [["Ti", "4g", 0, 0.2545, 0], ["Ti", "8l", 0, 0.2477, 0.3322], ["Mn", "2b", 0, 0.5, 0.5], ["Mn", "4i", 0, 0, 0.1632], ["Mn", "4j", 0.5, 0, 0.3315], ["Co", "2c", 0.5, 0.5, 0]], "relaxed_in": "r²SCAN", "before_relaxation": {"source": "a calculated one from the Alexandria database", "space_group": "Immm", "cell": {"a": 4.21, "b": 5.962, "c": 12.629}, "sites": [["Ti", "4g", 0, 0.2479, 0], ["Ti", "8l", 0, 0.2512, 0.3325], ["Mn", "2b", 0, 0.5, 0.5], ["Mn", "4i", 0, 0, 0.1659], ["Mn", "4j", 0.5, 0, 0.3329], ["Co", "2c", 0.5, 0.5, 0]]}}, "notes_on_the_results": {"notes": ["The relaxed crystal is itself among the listed phases, one from Alexandria."]}, "run_times": {"relaxation_and_ground_state": ["The learned potential PET-OMat, first guess at the structure, which DFT may not use (12 atoms): 10 s on 4 vCPUs (AMD EPYC).", "r²SCAN single point (12 atoms, 64 k-points, spin-polarised): 3.6 min on 4 vCPUs (AMD EPYC).", "r²SCAN single point, 5 runs (spin-polarised, light settings): from 23 s (12 atoms, 243 k-points) to 12 min (24 atoms, 200 k-points) on 16 vCPUs (AMD EPYC), summing to 16 min.", "r²SCAN relaxation, 3 runs (spin-polarised): from 30 s (12 atoms, 192 k-points, 9 steps) to 48 s (24 atoms, 150 k-points, 7 steps) on 16 vCPUs (AMD EPYC), summing to 1.9 min.", "r²SCAN single point (12 atoms, 320 k-points, light settings): 17 s on 4 vCPUs (AMD EPYC).", "r²SCAN single point, 35 runs (spin-polarised): from 11 s (12 atoms, 243 k-points, light settings) to 3.3 min (24 atoms, 200 k-points, light settings) on 16 vCPUs (AMD EPYC), summing to 32 min.", "r²SCAN relaxation (24 atoms, 135 k-points, spin-polarised, 8 steps): 6.1 min on 16 vCPUs (AMD EPYC).", "r²SCAN relaxation (24 atoms, 135 k-points, spin-polarised, 8 steps): 21 min on 32 vCPUs (AMD EPYC).", "r²SCAN relaxation, with its SCF unconverged (24 atoms, 135 k-points, spin-polarised): 3.4 min on 16 vCPUs (AMD EPYC).", "r²SCAN single point with band energies (12 atoms, 540 k-points, bands at 210 k-points, spin-polarised): 37 s on 16 vCPUs (AMD EPYC).", "Together these used 27 vCPU-hours."]}}